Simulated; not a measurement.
{"formula": "SrZnF4", "space_group": "I4_1/a", "property": "point defect", "of": {"defect": "interstitial H"}, "method": {"name": "DD-RSH-CAM supercell at one k-point, with the atoms held where r²SCAN left them after a search in PBEsol, and corrected for its size", "program": "VASP 6.6.1, with our DFT code for the band gap and the permittivities, and pydefect 0.10.1 for the correction", "known_error": "Hydrogen's levels were 0.13 eV from measured ones on average in eight semiconductors, though in wide gaps it came out deep where a shallow state is also seen."}, "notes": ["Charges from +1 to −1 were calculated, in a supercell of 60 atoms whose images lie 10.4 Å apart. There, at one mean-value k-point, away from Γ, VASP relaxed eleven defect structures with PBEsol, and then, with r²SCAN, the best at each charge that the defect held. A relaxation stops, often at its first step in the second functional, once it is predicted to gain under 4 meV more in the first or 8 meV in the second, and that gain is counted. One that runs out of steps may have up to 50 meV left. The size correction (after Kumagai and Oba) uses a static permittivity of 8.0 to 11.6 by axis.", "Only its likeliest places were calculated, so a lower one may have been missed. Only the nearest neighbours are listed, so longer bonds may be left out.", "In our tests on seven alkali halides, DD-RSH-CAM's gap was within 0.45 eV of the measured one in five, and 0.8 and 1.3 eV too wide in the two fluorides. So this gap may be too wide, and levels may lie nearer one edge or both than is given.", "The remaining notes are on the crystal's structure and ground state.", "The gap of a halide in r²SCAN is typically 25 to 35% too narrow, by our tests."], "caution": "Some of these results are doubtful; see the notes after them.", "structure": {"origin_choice": 2, "cell": {"a": 5.445, "c": 11.635}, "sites": [["Sr", "4a", 0, 0.25, 0.125], ["Zn", "4b", 0, 0.25, 0.625], ["F", "16f", 0.1638, -0.0036, 0.7103]], "relaxed_in": "r²SCAN", "starting_structure": "a measured one from the Crystallography Open Database"}, "values": {"host_band_gap_eV": 11.85, "stable_charges": [1, -1], "transition_levels": [{"charges": "+1/-1", "above_valence_band_eV": 8.62, "below_conduction_band_eV": 3.23}]}, "ground_state": {"method": "r²SCAN", "program": "our DFT code", "energy_above_hull_meV_per_atom": 17, "magnetic_order": "none"}, "notes_on_the_results": {"notes": ["VASP then ran DD-RSH-CAM on three of the defect's structures and on the perfect cell, with the atoms held. Those are the states that were stable in r²SCAN or might become so, and the hybrid hasn't tested any other charge. The valence-band top is the perfect cell's highest level, moved by r²SCAN's step from its k-point to the true top, and the gap of 11.9 eV is DD-RSH-CAM's by our DFT code. DD-RSH-CAM's share of exact exchange falls from 100% at short range to 45% at long range, which is the inverse of the crystal's electronic permittivity, and is half way between at 0.3 Å.", "As the Fermi level rises through the gap, the defect's charge goes from +1 to −1. (+1/−1) lies 8.62 eV above the valence-band top and 3.23 eV below the conduction-band bottom. It takes more than one electron at once (negative U), and there the charge 0 lies 1.61 eV higher.", "Counting from the valence-band top, the study from r²SCAN's energies, in HSE06's gap of 7.6 eV, has (+1/−1) at 5.29 eV. That puts (+1/−1) 2.31 eV below HSE06's conduction-band bottom.", "At a charge of +1, it has 2 F at 1.13 to 1.16 Å. At a charge of −1, it has 2 Zn at 1.71 to 1.77 Å, and 2 F atoms have moved 0.9 Å away from it.", "At a charge of +1, DD-RSH-CAM leaves a force of 0.8 eV/Å, net of any in the perfect cell, on an atom, so that state might gain up to some tenths of an eV by relaxing.", "Another form of this crystal is 2 meV per atom lower, so this one may be unstable to a distortion that this supercell can't hold."]}, "run_times": {"this_property": ["Our DFT code, r²SCAN DFPT permittivity and Born charges with their ground state (12 atoms, 75 k-points, further k-points of its own for the field's response): 8 s on 16 vCPUs (AMD EPYC).", "Our DFT code, RPA@r²SCAN dielectric matrix at one q-point with its ground state (12 atoms, 4 k-points, 720 empty bands, 150 eV screening cutoff): 15 s on 16 vCPUs (AMD EPYC).", "Our DFT code, DD-RSH-CAM single point (12 atoms, 32 k-points): 23 s on 16 vCPUs (AMD EPYC).", "Our DFT code, DD-RSH-CAM's screened stand-in single point with band energies (12 atoms, 32 k-points, bands at 1 k-point): 32 s on 16 vCPUs (AMD EPYC).", "Our DFT code, r²SCAN single point (12 atoms, 75 k-points): 8 s on 4 vCPUs (AMD EPYC).", "Our DFT code, HSE06 single point with band energies (12 atoms, 32 k-points, bands at 1 k-point): 25 s on 16 vCPUs (AMD EPYC).", "Our DFT code, r²SCAN single point with band energies (12 atoms, 128 k-points, bands at 4 k-points): 9 s on 4 vCPUs (AMD EPYC).", "Our DFT code, r²SCAN DFPT Γ-point phonons, permittivity and Born charges with their ground state (12 atoms, 75 k-points, further k-points of its own for the field's response): 16 s on 16 vCPUs (AMD EPYC).", "pydefect, finite-size charge corrections, 13 runs: 2 to 3 s each on 4 vCPUs (AMD EPYC), summing to 31 s.", "Its runs, timed or not, include those on the perfect crystal, and the semilocal search for the defect's structures."]}}